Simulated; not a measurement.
{"formula": "FeCo7", "space_group": "Fm-3m", "property": "pair of antisites", "of": {"defect": "Co and Fe on each other's sites", "charge": 0}, "method": {"name": "r²SCAN supercell, relaxed in a fixed cell", "program": "dft", "known_error": "It wasn't checked against measurement; in our tests larger cells changed it by up to 0.52 eV, and may change it by more where the two atoms aren't neighbours or leave their sites."}, "notes": ["Two nearby atoms of unlike elements, from among Co and Fe, were exchanged in a ferromagnetic supercell of 64 atoms that repeats every 10.0 Å, and all atoms were relaxed in the fixed cell.", "An element's sites are numbered in the order in which the structure lists them.", "The remaining notes are on the crystal's structure and ground state.", "r²SCAN puts the magnetic metals Cr, Fe and Co too low in energy beside many of their compounds, so one that has been made can seem unstable, most of all where that element is among its competing phases.", "r²SCAN can give a metal moments that are too large, or that the real one lacks, and can choose the wrong order."], "caution": "Some of these results are doubtful; see the notes after them.", "structure": {"cell": {"a": 7.051}, "sites": [["Fe", "4a", 0, 0, 0], ["Co", "4b", 0.5, 0.5, 0.5], ["Co", "24d", 0, 0.25, 0.25]], "relaxed_in": "r²SCAN", "starting_structure": "a calculated one from the Alexandria database"}, "values": {"energy_to_exchange_two_nearby_atoms_eV": 0.05}, "ground_state": {"method": "r²SCAN", "program": "dft", "energy_above_hull_meV_per_atom": 43, "magnetic_order": "ferromagnetic"}, "notes_on_the_results": {"notes": ["Those differ slightly, which adds to the error of any difference between the runs, and can by itself fail a check.", "The cheapest pair is Co2–Fe (2.49 Å), whose exchange takes 0.05 eV.", "The mean distance to the atoms that were nearest to each site goes from 2.49 to 2.51 Å with Fe on Co2's site (1 Fe and 11 Co) and from 2.49 to 2.47 Å with Co on Fe's site (1 Fe and 11 Co).", "The exchanged atoms' moments: Fe +2.9 μB, against +2.9 on its own site; Co +1.9 μB, against +1.9 on its own site. Each is counted in a sphere whose size follows the atom's shortest bond, so part of a change can come from that. It changes the crystal's net moment by +0.09 μB.", "A learned potential (PET-OMat) gave DFT its first guesses, and found no other low minimum by pushing the atoms around this pair, leaving aside any in which it goes back. Also relaxed: Co1–Fe (3.53 Å), 0.01 eV higher."]}, "run_times": {"this_property": ["The learned potential PET-OMat, relaxations of a supercell with an antisite pair (64 atoms, 2 defect positions): 29 s on 16 vCPUs (AMD EPYC).", "r²SCAN relaxation in a fixed cell (64 atoms, 3×3×3 k-mesh, spin-polarised, 3 steps): 5.6 min on 4 vCPUs (Intel Xeon Platinum 8488C).", "r²SCAN relaxation in a fixed cell, 2 runs (64 atoms, 3×3×3 k-mesh, spin-polarised, 4 steps): 1.8 to 2.0 min each on 16 vCPUs (AMD EPYC).", "r²SCAN single point (64 atoms, 3×3×3 k-mesh, spin-polarised): 55 min on 4 vCPUs (Intel Xeon 6975P-C).", "r²SCAN single point, 5 runs (spin-polarised): from 5 s (8 atoms, 6×6×6 k-mesh) to 6.3 min (64 atoms, 3×3×3 k-mesh) on 4 vCPUs, summing to 19 min.", "r²SCAN single point (64 atoms, 6×6×6 k-mesh, spin-polarised): 15 s on one H100 GPU.", "r²SCAN single point (64 atoms, 6×6×6 k-mesh, spin-polarised): 4.8 min on 16 vCPUs (AMD EPYC).", "Together these used 7.8 vCPU-hours and 15 s of an H100.", "Its runs, timed or not, include those on the perfect crystal."]}}